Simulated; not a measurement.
{"formula": "Mn2AlB2", "space_group": "Cmmm", "property": "orbital make-up of the electronic states", "method": {"name": "r²SCAN, with Löwdin's projections of the states", "program": "our DFT code", "known_error": "In our tests on 61 crystals, our DFT code and VASP agreed within 0.05 eV on a centre and 1 point on a share nine times in ten, but another choice of orbitals often changes a share by 10 to 60% of itself, and typically moves a centre by 0.1 eV, or by 0.3 for an early metal's d and 0.7 for a metal's p."}, "notes": ["Our DFT code projects the states on free atoms' orbitals, made orthogonal by Löwdin's method, and our own script averages over energy, so counts and shares are approximate.", "A shell's centre is the mean energy of the middle 80% of its filled states, over all its element's atoms, and its marks are the means around their 10% and 90% points. Its count includes its share of the bonds, so a formally empty shell has one too.", "Energies are from the Fermi level, and states are counted down to −12 eV, or −17 for Al 3p and B 2p. A shell may have gaps between its marks, so its centre is a mean and needn't be a level. Weight in a distant band can pull a mark far out, and the centre too.", "Densities of states are of both spins, and are converged to about 5%, except beside narrow peaks and in dips. Those at the Fermi level are averaged over about 0.1 eV, so beside a steep edge they take in its tail.", "The rest of the states lies in shells that aren't named, such as most elements' outer s, or in no orbital, as between the atoms. Most metals' empty p shells aren't projected on, so their neighbours' counts and shares take in part of that weight.", "The remaining notes are on the crystal's structure and ground state.", "r²SCAN can give a metal moments that are too large, or that the real one lacks, and can choose the wrong order."], "structure": {"cell": {"a": 2.965, "b": 11.079, "c": 2.921}, "sites": [["Mn", "4i", 0, 0.1442, 0], ["Al", "2c", 0.5, 0, 0.5], ["B", "4j", 0, 0.2924, 0.5]], "relaxed_in": "r²SCAN", "starting_structure": "a measured one from the Crystallography Open Database"}, "values": {"filled_shells": {"Mn 3d": {"electrons_per_atom": 5.9, "centre_eV": -2.53, "lower_mark_eV": -5.5, "upper_mark_eV": -0.6}, "Al 3p": {"electrons_per_atom": 2.2, "centre_eV": -4.42, "lower_mark_eV": -9.1, "upper_mark_eV": -1.3}, "B 2p": {"electrons_per_atom": 2.7, "centre_eV": -5.4, "lower_mark_eV": -9.9, "upper_mark_eV": -1.8}}, "states_at_the_fermi_level_per_eV_per_atom": 0.36, "mean_states_per_eV_per_atom_in_ranges_from_the_fermi_level": {"−1.5 to 0 eV": 0.64, "−0.3 to 0 eV": 0.39, "0 to 0.3 eV": 0.32, "0 to 1.5 eV": 0.33}, "shares_at_the_fermi_level_percent": {"Mn 3d": 74, "B 2p": 11, "Al 3p": 7, "the rest": 7}, "states_at_the_fermi_level_per_eV_per_atom_of_its_element": {"Mn 3d": 0.66, "Al 3p": 0.13, "B 2p": 0.099}}, "ground_state": {"method": "r²SCAN", "program": "our DFT code", "energy_above_hull_meV_per_atom": 0, "magnetic_order": "antiferromagnetic"}, "notes_on_the_results": {"notes": ["Within 1.5 eV of the Fermi level the density of states, per eV and atom and averaged over about 0.1 eV, is highest (0.84) at −1.40 eV. It stays above half of that from −1.88 to −0.28 eV. Within 1.5 eV of the Fermi level it is lowest (0.26) at the upper end of that range."]}, "run_times": {"this_property": ["Our DFT code, r²SCAN single point with density of states (10 atoms, 864 k-points, 5,819-point k-mesh for the density of states, spin-polarised): 73 s on 16 vCPUs (AMD EPYC)."]}}